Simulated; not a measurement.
{"material": "Hf0.5Zr0.5O2 with Y on 12.5% of the cation sites and compensating vacancies on 3.12% of the O sites, as a (111) film at +2% biaxial strain", "wanted": "its permittivity, stiffness and piezoelectric constants", "series": ["Hf0.5Zr0.5O2 with 2n Y on cation sites and n anion vacancies, in a cell of 32 formula units, as a (111) film at +2% strain: the number n changes", "Hf0.5Zr0.5O2 with 4 X on cation sites and 2 anion vacancies, in a cell of 32 formula units, as a (111) film at +2% strain: the element X changes", "Hf0.5Zr0.5O2 with 4 Y on cation sites and 2 anion vacancies, in a cell of 32 formula units, as a (111) film: the strain changes", "Fluorite oxides with 4 Y on cation sites and 2 anion vacancies, in a cell of 32 formula units, as a (111) film at +2% strain: the host changes"], "method": "Plane-wave PAW DFT in our DFT code, at 0 K, in a neutral periodic cell of 32 formula units, Hf14Zr14Y4O62, with a smooth cutoff centred at 570 eV (510 in HSE06). Structures were searched with the learned potential PET-MAD, and relaxed on the forces of r²SCAN+rVV10. The cations are in one fixed quasi-random arrangement. Vacancies and guest anions are on the lowest sites that a search of each stress-free phase found. The search for the tetragonal phase leans against forms in which Hf and Zr lose their eighth bond, so such a form can lie lower. The film is a bulk cell with no surfaces, whose plane is held at this strain from the same composition's stress-free polar phase (positive is tensile). It can stretch and shear out of that plane. The other phases are clamped to that plane, each in the lowest of the orientations that fit it best. One that wasn't found may last in an orientation that fits less well. Values in r²SCAN, PBEsol and LDA are each relaxed again in that functional, on its own lattice. Gaps are between the last filled and the first empty level on four k-points that include Γ, after a search for lower electronic states, and HSE06's are on the r²SCAN+rVV10 structures. Optical permittivities and Born charges are by perturbation theory, on k-points that our DFT code refines. The ions' harmonic response, the stiffness and the Berry phases are by finite differences on the k-point (¼, ¼, ¼).", "definitions": "Permittivities are relative and at fixed strain, stiffnesses are at fixed field, and piezoelectric constants are the proper ones. All are those of one domain, with no part from moving walls, hopping defects or a change of phase. Axes 1, 2 and 3 are x, y and z, which lie along or near each cell's a, b and c. In the polar phase a is the long axis, and c points along the polarisation as counted from the fluorite structure. The tetragonal phase has a cell like the fluorite's, and its fourfold axis is that of its largest shift, which is usually a. d33f is along the normal of the film, with the plane across it clamped. A mean is a third of the trace. Stiffnesses are the slopes of the stress in the strained state, and C13 is that of σ3. The effective polar frequency is that at which one vibration with all the Born charges' strength would give the ions' part of the permittivity. The shifts are means along axis 3, for a field or a strain along it, and linearity is tested only there. Coordinations are Hoppe's effective ones.", "known_errors": ["Mean errors of r²SCAN+rVV10 against measurements at room temperature, with marks that were set beforehand: monoclinic and polar fluorites' static permittivity, 17% on 4 values (mark 25%); bulk yttria-stabilised zirconia's static permittivity, 21% on 4 values (mark 20%) and 44% on 1 change with doping, which misses; doped tetragonal and cubic films' static permittivity, 41% on 6 values (mark 25%), which misses; yttria-stabilised zirconia's optical permittivity, 9% on 1 value (mark 10%).", "For HfO2 and its alloys alone, the sizes were off by these amounts: static permittivity −31 to +145% (8 values).", "For ZrO2 and its alloys alone, the sizes were off by these amounts: static permittivity −11 to +27% (6 values); optical permittivity +9% (1 value).", "Laboratories differ by up to about half on these permittivities. Stiffnesses, piezoelectric constants, strained films and uncompensated vacancies weren't checked against measurements.", "Against denser k-meshes, in one or two doped cells, the semilocal permittivities, stiffnesses and e33 moved by 0.2% at most, and the shears' e by under 2%, but the one k-point splits tetragonal HfO2's two equal principal values by up to 6%.", "In 16 polar cells VASP, along our DFT code's patterns of shifts, differed on average by 2.9% in the ions' part of ε33, 3.7% in e33 and 0.6% in C33.", "In 3 doped hafnias, the standard deviation between two or three quasi-random arrangements was 0 to 2% in the monoclinic phase's mean static permittivity, 1 to 5% in the polar one's, 18 to 39% in the tetragonal one's and 7 to 43% in e33.", "In 5 doped zirconias, the standard deviation between two or three quasi-random arrangements was 0 to 1% in the monoclinic phase's mean static permittivity, 1 to 10% in the polar one's, 2 to 7% in the tetragonal one's and 3 to 32% in e33."], "doubts": ["Some of these results are doubtful; see the notes after them."], "phases": {"polar orthorhombic (Pca2₁)": {"mean_static_permittivity": {"r²SCAN+rVV10": 30.7, "r²SCAN": 32.5, "PBEsol": 34.4}, "static_permittivity_normal_to_the_film": {"r²SCAN+rVV10": 27.8, "r²SCAN": 30.6, "PBEsol": 30.2}, "static_permittivity_11_22_33": {"r²SCAN+rVV10": [23.8, 28.2, 40.0], "r²SCAN": [23.8, 30.7, 43.1], "PBEsol": [26.3, 30.8, 46.0]}, "mean_optical_permittivity": {"r²SCAN+rVV10": 4.72, "r²SCAN": 4.7, "PBEsol": 5.14}, "e33_C_per_m2": {"r²SCAN+rVV10": -0.39, "r²SCAN": -0.46, "PBEsol": -0.32}, "e31_C_per_m2": {"r²SCAN+rVV10": -1.0, "r²SCAN": -1.82, "PBEsol": -0.95}, "e32_C_per_m2": {"r²SCAN+rVV10": -1.37, "r²SCAN": -1.83, "PBEsol": -1.37}, "e15_C_per_m2": {"r²SCAN+rVV10": 0.09, "r²SCAN": -0.11, "PBEsol": 0.1}, "e24_C_per_m2": {"r²SCAN+rVV10": 0.9, "r²SCAN": 1.05, "PBEsol": 0.95}, "d33f_pm_per_V": {"r²SCAN+rVV10": 3.26, "r²SCAN": 6.08, "PBEsol": 4.1}, "C11_C22_C33_GPa": {"r²SCAN+rVV10": [291, 371, 375], "r²SCAN": [244, 358, 365], "PBEsol": [278, 356, 360]}, "C23_C13_C12_GPa": {"r²SCAN+rVV10": [121, 89, 113], "r²SCAN": [114, 69, 91], "PBEsol": [118, 87, 109]}, "C44_C55_C66_GPa": {"r²SCAN+rVV10": [68, 51, 76], "r²SCAN": [62, 40, 68], "PBEsol": [63, 47, 68]}, "gap_eV": {"r²SCAN+rVV10": 4.14, "r²SCAN": 4.2, "PBEsol": 3.72, "HSE06": 5.27}, "lattice_constants_A": {"r²SCAN+rVV10": [5.278, 5.124, 5.151], "r²SCAN": [5.296, 5.137, 5.164], "PBEsol": [5.267, 5.117, 5.143]}, "no_value": {"LDA": "It relaxed to a structure nearer to the tetragonal phase. It ended 0.26 Å rms from the pure tetragonal phase, with 1 atom over 0.7 Å from its sites, and 17% of the way to the antipolar phase."}, "what_explains_them_in_r²SCAN+rVV10": {"angles_deg": [91.5, 91.8, 91.5], "volume_per_cation_site_A3": 34.79, "density_g_per_cm3": 7.642, "by_element": {"Y": {"coordination": 6.6, "bond_A": 2.296, "bader_charge_e": 2.25, "mean_born_charge_e": 3.95, "shift_against_O_pm_per_MV_per_cm": 2.38, "shift_against_O_pm_per_percent_of_strain": -0.99}, "Hf": {"coordination": 6.5, "bond_A": 2.133, "bader_charge_e": 2.72, "mean_born_charge_e": 5.17, "shift_against_O_pm_per_MV_per_cm": 2.04, "shift_against_O_pm_per_percent_of_strain": -0.38}, "Zr": {"coordination": 6.4, "bond_A": 2.147, "bader_charge_e": 2.68, "mean_born_charge_e": 5.26, "shift_against_O_pm_per_MV_per_cm": 2.07, "shift_against_O_pm_per_percent_of_strain": -0.38}, "O": {"coordination": 3.3, "bond_A": 2.155, "bader_charge_e": -1.37, "mean_born_charge_e": -2.61}}, "mean_stress_in_the_plane_GPa": 5.3, "anions'_mean_polar_shift_A": 0.209, "vacancies'_and_guest_anions'_sites": [{"what": "anion vacancy", "bonded_sites": ["Hf", "Y", "Zr"], "nearest_dopant_A": 2.1, "nearest_vacancy_A": 5.8}, {"what": "anion vacancy", "bonded_sites": ["Hf", "Hf", "Zr"], "nearest_dopant_A": 3.5, "nearest_vacancy_A": 5.8}], "effective_polar_frequency_per_cm": 246, "ions'_part_of_the_permittivity_33": {"linear": 35.3, "between fields of ±1 MV/cm": 43.7}, "with_the_ions_clamped": {"e33_C_per_m2": 0.47, "C33_GPa": 413}, "ions'_part_of_e33_C_per_m2": {"linear": -0.86, "between strains of ±0.5%": -0.87}}}, "tetragonal (P4₂/nmc)": {"orientation": "It has its fourfold axis at about 55° to the film's normal.", "mean_static_permittivity": {"r²SCAN+rVV10": 29.2, "r²SCAN": 29.8, "PBEsol": 30.6, "LDA": 31.1}, "static_permittivity_normal_to_the_film": {"r²SCAN+rVV10": 23.4, "r²SCAN": 24.2, "PBEsol": 25.0, "LDA": 23.5}, "static_permittivity's_principal_values": {"r²SCAN+rVV10": [21.8, 27.6, 38.1], "r²SCAN": [22.3, 28.5, 38.8], "PBEsol": [23.3, 29.4, 39.3], "LDA": [22.3, 28.0, 42.9]}, "mean_optical_permittivity": {"r²SCAN+rVV10": 4.74, "r²SCAN": 4.71, "PBEsol": 5.15, "LDA": 5.17}, "gap_eV": {"r²SCAN+rVV10": 4.3, "r²SCAN": 4.34, "PBEsol": 3.83, "LDA": 3.8, "HSE06": 5.42}, "lattice_constants_A": {"r²SCAN+rVV10": [5.141, 5.153, 5.201], "r²SCAN": [5.152, 5.167, 5.219], "PBEsol": [5.131, 5.146, 5.19], "LDA": [5.092, 5.104, 5.138]}, "share_of_Hf_and_Zr_with_eight_bonds_of_those_that_vacancies_allow": {"r²SCAN+rVV10": 0.33, "r²SCAN": 0.29, "PBEsol": 0.33, "LDA": 0.43}, "what_explains_them_in_r²SCAN+rVV10": {"angles_deg": [90.6, 92.8, 92.8], "volume_per_cation_site_A3": 34.36, "density_g_per_cm3": 7.738, "by_element": {"Y": {"coordination": 7.6, "bond_A": 2.338, "bader_charge_e": 2.26, "mean_born_charge_e": 3.95, "shift_against_O_pm_per_MV_per_cm": 0.62}, "Hf": {"coordination": 6.5, "bond_A": 2.133, "bader_charge_e": 2.72, "mean_born_charge_e": 5.16, "shift_against_O_pm_per_MV_per_cm": 0.69}, "Zr": {"coordination": 6.6, "bond_A": 2.157, "bader_charge_e": 2.69, "mean_born_charge_e": 5.28, "shift_against_O_pm_per_MV_per_cm": 0.77}, "O": {"coordination": 3.4, "bond_A": 2.164, "bader_charge_e": -1.37, "mean_born_charge_e": -2.61}}, "mean_stress_in_the_plane_GPa": 4.2, "anions'_mean_tetragonal_shift_along_a_b_c_A": [0.02, 0.06, 0.22], "vacancies'_and_guest_anions'_sites": [{"what": "anion vacancy", "bonded_sites": ["Hf", "Hf", "Zr", "Zr"], "nearest_dopant_A": 4.3, "nearest_vacancy_A": 5.9}, {"what": "anion vacancy", "bonded_sites": ["Hf", "Hf", "Zr", "Zr"], "nearest_dopant_A": 4.0, "nearest_vacancy_A": 5.9}], "effective_polar_frequency_per_cm": 254, "ions'_part_of_the_permittivity_33": {"linear": 18.0, "between fields of ±1 MV/cm": 18.0}}}, "monoclinic (P2₁/c)": {"orientation": "It has its long axis (when stress-free) at about 55° to the film's normal, its twofold axis at about 55° to the film's normal and the normal within its obtuse angle.", "mean_static_permittivity": {"r²SCAN+rVV10": 19.2, "r²SCAN": 19.6, "PBEsol": 20.1, "LDA": 19.1}, "static_permittivity_normal_to_the_film": {"r²SCAN+rVV10": 19.6, "r²SCAN": 20.0, "PBEsol": 20.4, "LDA": 19.3}, "static_permittivity's_principal_values": {"r²SCAN+rVV10": [16.9, 19.7, 20.9], "r²SCAN": [16.9, 20.2, 21.6], "PBEsol": [17.4, 20.8, 22.1], "LDA": [16.9, 19.6, 20.7]}, "mean_optical_permittivity": {"r²SCAN+rVV10": 4.7, "r²SCAN": 4.67, "PBEsol": 5.1, "LDA": 5.12}, "gap_eV": {"r²SCAN+rVV10": 4.05, "r²SCAN": 4.14, "PBEsol": 3.63, "LDA": 3.55, "HSE06": 5.17}, "lattice_constants_A": {"r²SCAN+rVV10": [5.147, 5.337, 5.018], "r²SCAN": [5.171, 5.346, 5.031], "PBEsol": [5.14, 5.333, 5.007], "LDA": [5.085, 5.296, 4.967]}, "what_explains_them_in_r²SCAN+rVV10": {"angles_deg": [90.5, 94.9, 90.6], "volume_per_cation_site_A3": 34.33, "density_g_per_cm3": 7.744, "by_element": {"Y": {"coordination": 6.7, "bond_A": 2.28, "bader_charge_e": 2.24, "mean_born_charge_e": 3.96, "shift_against_O_pm_per_MV_per_cm": 0.61}, "Hf": {"coordination": 6.5, "bond_A": 2.116, "bader_charge_e": 2.71, "mean_born_charge_e": 5.13, "shift_against_O_pm_per_MV_per_cm": 0.55}, "Zr": {"coordination": 6.5, "bond_A": 2.135, "bader_charge_e": 2.67, "mean_born_charge_e": 5.19, "shift_against_O_pm_per_MV_per_cm": 0.62}, "O": {"coordination": 3.3, "bond_A": 2.135, "bader_charge_e": -1.36, "mean_born_charge_e": -2.59}}, "mean_stress_in_the_plane_GPa": -2.0, "vacancies'_and_guest_anions'_sites": [{"what": "anion vacancy", "bonded_sites": ["Hf", "Y", "Zr"], "nearest_dopant_A": 2.1, "nearest_vacancy_A": 5.5}, {"what": "anion vacancy", "bonded_sites": ["Hf", "Hf", "Zr"], "nearest_dopant_A": 3.5, "nearest_vacancy_A": 5.5}], "effective_polar_frequency_per_cm": 332, "ions'_part_of_the_permittivity_33": {"linear": 15.3, "between fields of ±1 MV/cm": 15.3}}}}, "changes": {"from": "Hf0.5Zr0.5O2 with Y on 12.5% of the cation sites and compensating vacancies on 3.12% of the O sites, as a (111) film at 0% biaxial strain", "the polar phase's static permittivity normal to the film": {"r²SCAN+rVV10": 3.9, "r²SCAN": 6.4, "PBEsol": 4.8, "methods_agree_on_the_sign": "yes"}, "the polar phase's e33, in C/m²": {"r²SCAN+rVV10": 0.23, "r²SCAN": -0.01, "PBEsol": 0.19, "methods_agree_on_the_sign": "too close to tell"}, "the polar phase's d33 with its plane clamped, in pm/V": {"r²SCAN+rVV10": 3.02, "r²SCAN": 6.27, "PBEsol": 3.58, "methods_agree_on_the_sign": "yes"}, "the tetragonal phase's static permittivity normal to the film, with its fourfold axis at about 55° to the film's normal": {"r²SCAN+rVV10": -2.4, "r²SCAN": -2.8, "PBEsol": -2.6, "LDA": -3.6, "methods_agree_on_the_sign": "yes", "note": "In at least one method the other case's tetragonal cell is far from its pure phase."}}, "r²SCAN+rVV10_structure_of_the_polar_phase": {"cell_A": [[10.554, -0.115, -0.156], [-0.166, 10.246, -0.156], [-0.166, -0.115, 10.301]], "fractional_positions": {"Y": "0.9871 0.9947 0.0013; 0.7610 0.4784 0.7299; 0.5020 0.4935 0.4977; 0.5107 0.2544 0.2449", "Hf": "0.9841 0.9910 0.5075; 0.0192 0.7574 0.2489; 0.9912 0.4946 0.4949; 0.0163 0.2576 0.7509; 0.7368 0.7565 0.5023; 0.7591 0.2534 0.4832; 0.4872 0.7578 0.7361; 0.5121 0.7521 0.2416; 0.4857 0.4896 0.0042; 0.4968 0.2570 0.7552; 0.2625 0.9989 0.2506; 0.2341 0.7563 0.0040; 0.2305 0.7635 0.5051; 0.2331 0.2636 0.0087", "Zr": "0.0130 0.7534 0.7529; 0.9806 0.4910 0.9978; 0.0179 0.2600 0.2496; 0.7636 0.9912 0.7501; 0.7672 0.9937 0.2589; 0.7411 0.7664 0.0156; 0.7665 0.4931 0.2499; 0.7351 0.2558 0.9978; 0.4857 0.9871 0.0002; 0.4806 0.9825 0.4870; 0.2589 0.9964 0.7598; 0.2697 0.4973 0.7552; 0.2666 0.4967 0.2538; 0.2438 0.2651 0.5051", "O": "0.8527 0.8533 0.8753; 0.8834 0.8533 0.6273; 0.8614 0.8609 0.3824; 0.8816 0.8552 0.1370; 0.9184 0.5994 0.8268; 0.8275 0.5884 0.5501; 0.9366 0.5946 0.3178; 0.8158 0.5948 0.0677; 0.8669 0.3472 0.8709; 0.8986 0.3558 0.6151; 0.8744 0.3602 0.3667; 0.8861 0.3637 0.1222; 0.9263 0.0960 0.8172; 0.8174 0.0893 0.5788; 0.9257 0.1057 0.3460; 0.8203 0.1060 0.0971; 0.6058 0.8550 0.8745; 0.6243 0.8984 0.6198; 0.6088 0.8756 0.3751; 0.6367 0.8965 0.1275; 0.6108 0.6432 0.6345; 0.6776 0.6512 0.3332; 0.5765 0.6555 0.0779; 0.6058 0.3932 0.8686; 0.6318 0.3183 0.6149; 0.6388 0.3882 0.3721; 0.6369 0.3949 0.1152; 0.6676 0.1439 0.8219; 0.6645 0.1290 0.3571; 0.5763 0.1504 0.0663; 0.3543 0.8582 0.8733; 0.3759 0.8776 0.6233; 0.3580 0.8580 0.3770; 0.3877 0.8614 0.1260; 0.4398 0.5999 0.8407; 0.3404 0.6303 0.6034; 0.4298 0.6014 0.3258; 0.3238 0.6016 0.0799; 0.3617 0.3578 0.8769; 0.3879 0.3764 0.6354; 0.3614 0.3637 0.3782; 0.3785 0.3684 0.1224; 0.4254 0.0924 0.8385; 0.3710 0.1287 0.5949; 0.4215 0.0880 0.3371; 0.3237 0.1000 0.0857; 0.1158 0.8872 0.8715; 0.1333 0.8975 0.6239; 0.1092 0.8963 0.3779; 0.1411 0.8857 0.1299; 0.1770 0.6525 0.8317; 0.0766 0.6570 0.5795; 0.1807 0.6589 0.3333; 0.0690 0.6587 0.0758; 0.1143 0.3926 0.8763; 0.1427 0.3986 0.6239; 0.1188 0.3948 0.3759; 0.1338 0.4010 0.1256; 0.1770 0.1568 0.8360; 0.0850 0.1525 0.5846; 0.1802 0.1564 0.3342; 0.0808 0.1655 0.0881"}}, "notes_on_the_results": {"doubts": ["In every method the polar cell lies 28 to 30% of the way from the pure phase to the tetragonal phase, so its piezoelectric constants can be far from an undistorted one's.", "The polar phase's ions don't respond linearly to fields of ±1 MV/cm in r²SCAN+rVV10, so its linear values may hold only for much smaller ones.", "In every method the tetragonal cell has distorted with the cell's own period, and only 29 to 43% of the Hf and Zr that could have eight bonds keep them. That can halve its permittivity."]}, "run_times": ["one phase's search with PET-MAD, and its r²SCAN+rVV10 relaxations in our DFT code, 3 runs (94 atoms): 1,165 to 1,609 s each on 4 vCPUs (AMD EPYC).", "one phase's search with PET-MAD, and its r²SCAN+rVV10 relaxations in our DFT code, 3 runs (94 atoms): 1,844 to 3,219 s each on 8 vCPUs (AMD EPYC).", "one phase's r²SCAN+rVV10 relaxations in our DFT code as a clamped film, with starts and steps from PET-MAD, 3 runs (94 atoms): 392 to 451 s each on 8 vCPUs (AMD EPYC, Intel Xeon).", "r²SCAN+rVV10 relaxations and responses to fields and strains, for 3 phases, in our DFT code (94 atoms): 3,628 s on 16 vCPUs (AMD EPYC).", "the phases relaxed again in r²SCAN, in our DFT code, with steps from PET-MAD (94 atoms): 577 s on 8 vCPUs (Intel Xeon).", "r²SCAN relaxations and responses to fields and strains, for 3 phases, in our DFT code (94 atoms): 3,403 s on 16 vCPUs (Intel Xeon).", "the phases relaxed again in PBEsol, in our DFT code, with steps from PET-MAD (94 atoms): 364 s on 8 vCPUs (Intel Xeon).", "PBEsol relaxations and responses to fields and strains, for 3 phases, in our DFT code (94 atoms): 1,325 s on 16 vCPUs (Intel Xeon).", "the phases relaxed again in LDA, in our DFT code, with steps from PET-MAD (94 atoms): 324 s on 8 vCPUs (AMD EPYC).", "LDA relaxations and responses to fields and strains, for 2 phases, in our DFT code (94 atoms): 543 s on 16 vCPUs (AMD EPYC).", "HSE06 single points in our DFT code, with a search for lower electronic states (94 atoms): 30 s on one H100."]}